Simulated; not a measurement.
{"formula": "MgZrN2", "space_group": "I4_1/amd", "property": "point defect", "of": {"defect": "Zr on Mg's site"}, "method": {"name": "r²SCAN supercell at one k-point, searched from several starting structures in PBEsol, corrected for its size, and set against HSE06's band edges", "program": "VASP 6.6.1, with our DFT code for the band edges and the permittivity, and pydefect 0.10.1 for the correction", "known_error": "This sort of defect wasn't checked systematically, but donors' levels deeper than 0.1 eV were 0.4 eV from measured ones on average, and anion vacancies' 0.6 eV; formation energies were 0.5 eV off for Schottky and Frenkel pairs, nearly all in halides, and a like calculation of neutral oxygen vacancies was 0.8 eV off."}, "notes": ["Charges from +2 to 0 were calculated, in a supercell of 80 atoms whose images lie 10.0 Å apart. There, at one mean-value k-point, away from Γ, VASP relaxed ten defect structures with PBEsol, and then, with r²SCAN, the best at each charge that the defect held. A relaxation stops, often at its first step in the second functional, once it is predicted to gain under 4 meV more in the first or 8 meV in the second, and that gain is counted. One that runs out of steps may have up to 50 meV left. The size correction (after Kumagai and Oba) uses a static permittivity of 42 to 56 by axis.", "N₂ is taken as no richer than at 1000 K and 1 bar, and all else is at 0 K.", "Only the nearest neighbours are listed, so longer bonds may be left out."], "caution": "Some of these results are doubtful; see the notes after them.", "values": {"host_band_gap_eV": 1.6, "stable_charges": [2, 1, 0], "further_charges_may_be_stable": true, "transition_levels": [{"charges": "+2/+1", "above_valence_band_eV": 1.59, "below_conduction_band_eV": 0.01, "kind": "shallow donor"}, {"charges": "+1/0", "above_valence_band_eV": 1.59, "below_conduction_band_eV": 0.0, "kind": "shallow donor"}], "formation_energy_with_fermi_level_at_valence_band_top_eV": {"+2": -3.51, "+1": -1.92, "0": -0.32}, "formation_energy_with_fermi_level_in_mid_gap_eV": -1.91, "growth_for_these_energies": {"favours_the_defect": "most", "chemical_potentials_from_elements_at_0_K_eV": {"Zr": -1.63, "Mg": 0.0}, "in_equilibrium_with": ["solid MgZr₃N₄ from our own calculations"]}, "opposite_growth": {"chemical_potentials_from_elements_at_0_K_eV": {"Zr": -3.53, "Mg": -0.85}, "in_equilibrium_with": ["N₂ gas at 1000 K and 1 bar", "solid Mg₃N₂ from the Materials Project"], "adds_to_formation_energy_eV": 1.05}}, "structure": {"origin_choice": 2, "cell": {"a": 4.457, "c": 9.209}, "sites": [["Mg", "4a", 0, 0.75, 0.125], ["Zr", "4b", 0, 0.25, 0.375], ["N", "8e", 0, 0.25, 0.1347]], "relaxed_in": "r²SCAN", "starting_structure": "a calculated one from the Materials Project"}, "ground_state": {"method": "r²SCAN", "program": "our DFT code", "energy_above_hull_meV_per_atom": 0, "magnetic_order": "none"}, "notes_on_the_results": {"notes": ["Its formation energy is below zero at every Fermi level, so either the crystal takes up this defect in bulk, or a competing phase that would limit it isn't listed.", "Aligned by the mean electrostatic potential, HSE06's valence-band top lies 0.53 eV below r²SCAN's, and its conduction-band bottom 0.07 eV above r²SCAN's, whose gap is 1.00 eV with the supercell's settings. Unless it is said below, a deep level stays put while those edges move, so its depth changes by that edge's shift.", "The level (+2/+1) is shallow: no deeper state of its electron was found by a search that began in PBEsol, and a hydrogen-like model with a calculated band mass of 0.29 free-electron masses binds it by under 0.01 eV. The level (+1/0) is shallow: no deeper state of its electron was found by a search that began in PBEsol, and a hydrogen-like model with a calculated band mass of 0.29 free-electron masses binds it by under 0.01 eV.", "At a charge of +2, it has 6 N at 2.19 to 2.31 Å, where Mg had 6 N at 2.23 to 2.39 Å.", "Where Zr has a partly filled d or f shell, its levels are less sure, since r²SCAN misplaces such a shell. No run was made at a negative charge, since the search stops where PBEsol shows no level of the defect's own for more electrons, so such a state isn't ruled out.", "The remaining notes are on the crystal's structure and ground state.", "At its size, the gap in r²SCAN is typically 20 to 40% too narrow, by our tests, and can be under half the real one."]}, "run_times": {"this_property": ["Our DFT code, r²SCAN single point (8 atoms, 5×5×5 k-mesh): 2 s on 4 vCPUs (AMD EPYC 9R45).", "Our DFT code, HSE06 single point (8 atoms, 147 k-points): 9.7 min on 16 vCPUs (Intel Xeon).", "Our DFT code, r²SCAN single point with band energies (8 atoms, 245 k-points, bands at 4 k-points): 4 s on 4 vCPUs (Intel Xeon 6975P-C).", "Our DFT code, r²SCAN DFPT Γ-point phonons, permittivity and Born charges with their ground state (8 atoms, 245 k-points, 980-point k-mesh for the density and further k-points of its own for the field's response): 32 s on 16 vCPUs (Intel Xeon).", "pydefect, finite-size charge corrections, 7 runs: 2 to 4 s each on 4 vCPUs (AMD EPYC), summing to 19 s.", "Its runs, timed or not, include those on the perfect crystal, and any on an element, but not those behind its hull of competing phases."]}}